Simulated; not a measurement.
{"series": "Ions by the loss of Me from MMe(NiPr2), in the gas", "what_changes": "the central atom, M", "about": "These values are gathered from the members' own records, and the series may have further members that aren't given here. A pair of members is compared in the methods that have both. The methods disagree on it if two put it in opposite orders, each by more than any stated margin, and it's otherwise too close to tell if one is within that margin. Signs are counted likewise. A percentage is null where the mean size is within the margin. Agreement between methods doesn't show that they're right.", "quantities": [{"quantity": "the threshold at 0 K of dissociative attachment, with the electron on what is lost, in eV", "methods_and_checks": ["A threshold is the least energy that an electron has to bring for the parts at rest, with no barrier or resonance calculated, and a negative one means that the step gives out energy. Single points in PySCF, in a triple-zeta basis with diffuse functions (quadruple zeta for CCSD(T)), on ωB97X-D3(BJ) structures, with a shared spin–orbit shift and, unless the value is vertical, zero-point energy. A member may never have been made. Each ion has the lowest form that any start reached. Other isomers weren't searched for, and may lie lower. Thresholds of attachment aren't checked against measurements."], "members": [{"member": "e⁻ + ZnMe(NiPr2) → Zn(NiPr2) + CH3⁻", "ωB97M-V": 3.26, "PBE0-D3(BJ)": 3.26, "r²SCAN-D4": 3.18, "B2GP-PLYP-D3(BJ)": 3.25}, {"member": "e⁻ + AlMe(NiPr2) → Al(NiPr2) + CH3⁻", "ωB97M-V": 1.46, "PBE0-D3(BJ)": 1.77, "r²SCAN-D4": 1.87, "B2GP-PLYP-D3(BJ)": 1.65, "CCSD(T)": 1.56}, {"member": "e⁻ + GaMe(NiPr2) → Ga(NiPr2) + CH3⁻", "ωB97M-V": 0.95, "PBE0-D3(BJ)": 1.14, "r²SCAN-D4": 1.14, "B2GP-PLYP-D3(BJ)": 1.06}, {"member": "e⁻ + InMe(NiPr2) → In(NiPr2) + CH3⁻", "ωB97M-V": 0.72, "PBE0-D3(BJ)": 0.81, "r²SCAN-D4": 0.8, "B2GP-PLYP-D3(BJ)": 0.65}, {"member": "e⁻ + SeMe(NiPr2) → Se(NiPr2) + CH3⁻", "ωB97M-V": 2.08, "PBE0-D3(BJ)": 2.15, "r²SCAN-D4": 1.99, "B2GP-PLYP-D3(BJ)": 2.06, "CCSD(T)": 2.07}, {"member": "e⁻ + TeMe(NiPr2) → Te(NiPr2) + CH3⁻", "ωB97M-V": 2.0, "PBE0-D3(BJ)": 2.07, "r²SCAN-D4": 1.9, "B2GP-PLYP-D3(BJ)": 1.99, "CCSD(T)": 1.97}], "agreement": {"margin": 0.05, "all methods": {"on_each_member's_sign": {"agree": 6, "disagree": 0}, "on_each_pair's_order": {"agree": 14, "disagree": 0, "too_close_to_tell": 1}}, "PBE0-D3(BJ) against ωB97M-V": {"on_each_member's_sign": {"agree": 6, "disagree": 0}, "on_each_pair's_order": {"agree": 15, "disagree": 0}, "mean_difference": 0.122, "mean_absolute_difference_as_percent_of_the_mean_size": 7.0, "mean_absolute_difference_in_changes_between_members_as_percent_of_their_mean_size": 11.6}, "r²SCAN-D4 against ωB97M-V": {"on_each_member's_sign": {"agree": 6, "disagree": 0}, "on_each_pair's_order": {"agree": 14, "disagree": 0, "too_close_to_tell": 1}, "mean_difference": 0.0683, "mean_absolute_difference_as_percent_of_the_mean_size": 9.1, "mean_absolute_difference_in_changes_between_members_as_percent_of_their_mean_size": 21.3}, "B2GP-PLYP-D3(BJ) against ωB97M-V": {"on_each_member's_sign": {"agree": 6, "disagree": 0}, "on_each_pair's_order": {"agree": 15, "disagree": 0}, "mean_difference": 0.0317, "mean_absolute_difference_as_percent_of_the_mean_size": 3.9, "mean_absolute_difference_in_changes_between_members_as_percent_of_their_mean_size": 10.2}, "CCSD(T) against ωB97M-V": {"on_each_member's_sign": {"agree": 3, "disagree": 0}, "on_each_pair's_order": {"agree": 3, "disagree": 0}, "mean_difference": 0.02, "mean_absolute_difference_as_percent_of_the_mean_size": 2.5, "mean_absolute_difference_in_changes_between_members_as_percent_of_their_mean_size": 21.0}}}, {"quantity": "the threshold at 0 K of dissociative ionisation, in eV", "methods_and_checks": ["A threshold is the least energy that an electron has to bring for the parts at rest, with no barrier or resonance calculated, and a negative one means that the step gives out energy. Single points in PySCF, in a triple-zeta basis with diffuse functions (quadruple zeta for CCSD(T)), on ωB97X-D3(BJ) structures, with a shared spin–orbit shift and, unless the value is vertical, zero-point energy. A member may never have been made. Each ion has the lowest form that any start reached. Other isomers weren't searched for, and may lie lower. The check that follows covers only the members that are marked as within it. On 16 measured thresholds of dissociative ionisation (of halomethanes, three hydrides and three carbonyls), ωB97M-V is off by a mean of 0.25 eV (2.1%), which passes the limit of 3% that was set beforehand, as do its trends."], "members": [{"member": "e⁻ + ZnMe(NiPr2) → Zn(NiPr2)⁺ + CH3 + 2 e⁻", "note": "In ωB97M-V the form found of Zn(NiPr2)⁺ lies 1.93 eV above Zn and NiPr2⁺ (rearranged), so it's at best metastable, and a loose complex of those would be lower. The singlet of Zn(NiPr2)⁺ lies too close to its triplet to be sure of its spin.", "ωB97M-V": 10.28, "PBE0-D3(BJ)": 9.99, "r²SCAN-D4": 9.87, "B2GP-PLYP-D3(BJ)": 10.15}, {"member": "e⁻ + AlMe(NiPr2) → Al(NiPr2)⁺ + CH3 + 2 e⁻", "ωB97M-V": 8.99, "PBE0-D3(BJ)": 8.96, "r²SCAN-D4": 8.87, "B2GP-PLYP-D3(BJ)": 8.97, "CCSD(T)": 9.12}, {"member": "e⁻ + GaMe(NiPr2) → Ga(NiPr2)⁺ + CH3 + 2 e⁻", "ωB97M-V": 8.1, "PBE0-D3(BJ)": 8.04, "r²SCAN-D4": 8.02, "B2GP-PLYP-D3(BJ)": 8.13}, {"member": "e⁻ + InMe(NiPr2) → In(NiPr2)⁺ + CH3 + 2 e⁻", "ωB97M-V": 7.43, "PBE0-D3(BJ)": 7.25, "r²SCAN-D4": 7.21, "B2GP-PLYP-D3(BJ)": 7.26}, {"member": "e⁻ + SeMe(NiPr2) → Se(NiPr2)⁺ + CH3 + 2 e⁻", "ωB97M-V": 9.48, "PBE0-D3(BJ)": 9.43, "r²SCAN-D4": 9.16, "B2GP-PLYP-D3(BJ)": 9.22, "CCSD(T)": 9.33}, {"member": "e⁻ + TeMe(NiPr2) → Te(NiPr2)⁺ + CH3 + 2 e⁻", "note": "The triplet of Te(NiPr2)⁺ lies too close to its singlet to be sure of its spin. In ωB97M-V, Te(NiPr2)⁺ is a mixture of spins (⟨S²⟩ is 0.26, against 0.00 for a pure singlet), and no energy is corrected for that.", "ωB97M-V": 9.22, "PBE0-D3(BJ)": 9.11, "r²SCAN-D4": 8.82, "B2GP-PLYP-D3(BJ)": 8.99, "CCSD(T)": 9.09}], "agreement": {"margin": 0.05, "all methods": {"on_each_member's_sign": {"agree": 6, "disagree": 0}, "on_each_pair's_order": {"agree": 14, "disagree": 0, "too_close_to_tell": 1}}, "PBE0-D3(BJ) against ωB97M-V": {"on_each_member's_sign": {"agree": 6, "disagree": 0}, "on_each_pair's_order": {"agree": 15, "disagree": 0}, "mean_difference": -0.12, "mean_absolute_difference_as_percent_of_the_mean_size": 1.3, "mean_absolute_difference_in_changes_between_members_as_percent_of_their_mean_size": 9.3}, "r²SCAN-D4 against ωB97M-V": {"on_each_member's_sign": {"agree": 6, "disagree": 0}, "on_each_pair's_order": {"agree": 14, "disagree": 0, "too_close_to_tell": 1}, "mean_difference": -0.258, "mean_absolute_difference_as_percent_of_the_mean_size": 2.9, "mean_absolute_difference_in_changes_between_members_as_percent_of_their_mean_size": 13.9}, "B2GP-PLYP-D3(BJ) against ωB97M-V": {"on_each_member's_sign": {"agree": 6, "disagree": 0}, "on_each_pair's_order": {"agree": 14, "disagree": 0, "too_close_to_tell": 1}, "mean_difference": -0.13, "mean_absolute_difference_as_percent_of_the_mean_size": 1.6, "mean_absolute_difference_in_changes_between_members_as_percent_of_their_mean_size": 11.4}, "CCSD(T) against ωB97M-V": {"on_each_member's_sign": {"agree": 3, "disagree": 0}, "on_each_pair's_order": {"agree": 2, "disagree": 0, "too_close_to_tell": 1}, "mean_difference": -0.05, "mean_absolute_difference_as_percent_of_the_mean_size": 1.5, "mean_absolute_difference_in_changes_between_members_as_percent_of_their_mean_size": 57.1}}}, {"quantity": "the threshold at 0 K of dissociative attachment, with the electron on what remains, in eV", "methods_and_checks": ["A threshold is the least energy that an electron has to bring for the parts at rest, with no barrier or resonance calculated, and a negative one means that the step gives out energy. Single points in PySCF, in a triple-zeta basis with diffuse functions (quadruple zeta for CCSD(T)), on ωB97X-D3(BJ) structures, with a shared spin–orbit shift and, unless the value is vertical, zero-point energy. A member may never have been made. Each ion has the lowest form that any start reached. Other isomers weren't searched for, and may lie lower. Thresholds of attachment aren't checked against measurements."], "members": [{"member": "e⁻ + ZnMe(NiPr2) → Zn(NiPr2)⁻ + CH3", "ωB97M-V": 1.99, "PBE0-D3(BJ)": 1.96, "r²SCAN-D4": 1.82, "B2GP-PLYP-D3(BJ)": 1.96}, {"member": "e⁻ + InMe(NiPr2) → In(NiPr2)⁻ + CH3", "ωB97M-V": 0.73, "PBE0-D3(BJ)": 0.58, "r²SCAN-D4": 0.46, "B2GP-PLYP-D3(BJ)": 0.59}, {"member": "e⁻ + SeMe(NiPr2) → Se(NiPr2)⁻ + CH3", "ωB97M-V": 0.83, "PBE0-D3(BJ)": 0.86, "r²SCAN-D4": 0.66, "B2GP-PLYP-D3(BJ)": 0.79, "CCSD(T)": 0.76}, {"member": "e⁻ + TeMe(NiPr2) → Te(NiPr2)⁻ + CH3", "ωB97M-V": 0.54, "PBE0-D3(BJ)": 0.57, "r²SCAN-D4": 0.38, "B2GP-PLYP-D3(BJ)": 0.52, "CCSD(T)": 0.47}], "agreement": {"margin": 0.05, "all methods": {"on_each_member's_sign": {"agree": 4, "disagree": 0}, "on_each_pair's_order": {"agree": 5, "disagree": 0, "too_close_to_tell": 1}}, "PBE0-D3(BJ) against ωB97M-V": {"on_each_member's_sign": {"agree": 4, "disagree": 0}, "on_each_pair's_order": {"agree": 5, "disagree": 0, "too_close_to_tell": 1}, "mean_difference": -0.03, "mean_absolute_difference_as_percent_of_the_mean_size": 5.9, "mean_absolute_difference_in_changes_between_members_as_percent_of_their_mean_size": 13.5}, "r²SCAN-D4 against ωB97M-V": {"on_each_member's_sign": {"agree": 4, "disagree": 0}, "on_each_pair's_order": {"agree": 6, "disagree": 0}, "mean_difference": -0.192, "mean_absolute_difference_as_percent_of_the_mean_size": 18.8, "mean_absolute_difference_in_changes_between_members_as_percent_of_their_mean_size": 7.4}, "B2GP-PLYP-D3(BJ) against ωB97M-V": {"on_each_member's_sign": {"agree": 4, "disagree": 0}, "on_each_pair's_order": {"agree": 6, "disagree": 0}, "mean_difference": -0.0575, "mean_absolute_difference_as_percent_of_the_mean_size": 5.6, "mean_absolute_difference_in_changes_between_members_as_percent_of_their_mean_size": 8.3}, "CCSD(T) against ωB97M-V": {"on_each_member's_sign": {"agree": 2, "disagree": 0}, "on_each_pair's_order": {"agree": 1, "disagree": 0}, "mean_difference": -0.07, "mean_absolute_difference_as_percent_of_the_mean_size": 10.2, "mean_absolute_difference_in_changes_between_members_as_percent_of_their_mean_size": 0.0}}}]}